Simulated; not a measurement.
{"formula": "MoZn6", "space_group": "Fm-3m", "property": "orbital make-up of the electronic states", "method": {"name": "r²SCAN, with Löwdin's projections of the states", "program": "our DFT code", "known_error": "In our tests on 61 crystals, our DFT code and VASP agreed within 0.05 eV on a centre and 1 point on a share nine times in ten, but another choice of orbitals often changes a share by 10 to 60% of itself, and typically moves a centre by 0.1 eV, or by 0.3 for an early metal's d and 0.7 for a metal's p."}, "notes": ["Our DFT code projects the states on free atoms' orbitals, made orthogonal by Löwdin's method, and our own script averages over energy, so counts and shares are approximate.", "A shell's centre is the mean energy of the middle 80% of its filled states, over all its element's atoms, and its marks are the means around their 10% and 90% points. Its count includes its share of the bonds, so a formally empty shell has one too.", "In our tests against measurement (in arXiv:1505.05245 and arXiv:2007.11150), r²SCAN put the d states of Zn and Cd 1.6 to 3.2 eV too high.", "Energies are from the Fermi level, and states are counted down to −17 eV. A shell may have gaps between its marks, so its centre is a mean and needn't be a level. Weight in a distant band can pull a mark far out, and the centre too.", "Densities of states are of both spins, and are converged to about 5%, except beside narrow peaks and in dips. Those at the Fermi level are averaged over about 0.1 eV, so beside a steep edge they take in its tail.", "The rest of the states lies in shells that aren't named, such as most elements' outer s, or in no orbital, as between the atoms. Most metals' empty p shells aren't projected on, so their neighbours' counts and shares take in part of that weight."], "caution": "The crystal's structure or ground state is in some doubt; see the notes after the results.", "structure": {"cell": {"a": 7.62}, "sites": [["Mo", "4a", 0, 0, 0], ["Zn", "24d", 0, 0.25, 0.25]], "relaxed_in": "r²SCAN", "starting_structure": "a calculated one from the Materials Project"}, "values": {"filled_shells": {"Mo 4d": {"electrons_per_atom": 6.4, "centre_eV": -1.08, "lower_mark_eV": -4.6, "upper_mark_eV": -0.2}, "Zn 3d": {"electrons_per_atom": 10.0, "centre_eV": -6.84, "lower_mark_eV": -7.4, "upper_mark_eV": -6.3}}, "states_at_the_fermi_level_per_eV_per_atom": 0.4, "mean_states_per_eV_per_atom_in_ranges_from_the_fermi_level": {"−1.5 to 0 eV": 0.76, "−0.3 to 0 eV": 0.93, "0 to 0.3 eV": 0.19, "0 to 1.5 eV": 0.14}, "shares_at_the_fermi_level_percent": {"Mo 4d": 65, "Zn 3d": 3, "the rest": 31}, "states_at_the_fermi_level_per_eV_per_atom_of_its_element": {"Mo 4d": 1.83, "Zn 3d": 0.015}}, "ground_state": {"method": "r²SCAN", "program": "our DFT code", "energy_above_hull_meV_per_atom": 4, "magnetic_order": "ferromagnetic"}, "notes_on_the_results": {"notes": ["Within 1.5 eV of the Fermi level the density of states, per eV and atom and averaged over about 0.1 eV, is highest (1.34) at −0.30 eV. It stays above half of that from −0.78 to −0.08 eV. Within 1.5 eV of the Fermi level it is lowest (0.093) at +0.40 eV.", "The remaining notes are on the crystal's structure and ground state.", "DFT often gives a metal weak moments that the real one lacks, so this one's may not be real."]}, "run_times": {"this_property": ["Our DFT code, r²SCAN single point with density of states (7 atoms, 8×8×8 k-mesh, 15×15×15 k-mesh for the density of states, spin-polarised): 11 s on 16 vCPUs (AMD EPYC)."]}}